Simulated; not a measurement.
{"formula": "Sn4Se3S", "space_group": "Pm", "property": "surface energy and band edges", "of": {"face": "(1 0 -1)", "terminations": ["Sn, with Sn at 1.00 Å and Se at 1.44 Å beneath it as cut", "Sn, with Sn at 0.88 Å and Se at 1.30 Å beneath it as cut"]}, "method": {"name": "r²SCAN+rVV10 on a slab, with HSE06 for the band edges that are marked so", "program": "dft", "known_error": "In our tests on ten faces, ionisation energies were on average 0.4 eV off in HSE06 and 0.8 in r²SCAN, and up to 1.1 and 1.7 too low (MgO), and seven faces' affinities 0.3 and 0.4 eV off on average, and up to 0.9 and 1.2; the surface energy is untested."}, "notes": ["Layers, chains or molecules can stay where the learned potential left them, with forces under the limit, so the outer atoms' moves are unsure.", "The cut parts a slightly buckled plane of atoms, and a face that ends in the whole plane can have very different values.", "The slab's two sides differ, so its energy and stress are their means, and any pair of numbers is in the order of the terminations.", "The slab is bare and stoichiometric. A learned potential (PET-OMat) chose its cut and starting positions, from which r²SCAN+rVV10 relaxed it, with its middle held. A reconstruction may have been missed.", "The values leave out spin–orbit coupling."], "caution": "The crystal's structure or ground state is in some doubt; see the notes after the results.", "values": {"mean_surface_energy_J_per_m2": 0.38, "ionisation_energy_eV": [4.65, 4.76], "electron_affinity_eV": [3.82, 3.93], "ionisation_energy_hse06_eV": [4.69, 4.8], "electron_affinity_hse06_eV": [3.7, 3.81], "mean_tensile_surface_stress_averaged_over_directions_N_per_m": 0.7, "outer_atoms_move_out_from_slab_middle_A": [{"Sn": -0.64}, {"Sn": -0.55}]}, "structure": {"cell": {"a": 4.559, "b": 4.079, "c": 11.425, "beta": 90.15}, "sites": [["Sn", "1a", 0, 0, 0], ["Sn", "1a", 0.2405, 0, 0.502], ["Sn", "1b", 0.4662, 0.5, 0.2595], ["Sn", "1b", 0.7451, 0.5, 0.7711], ["Se", "1a", 0.3438, 0, 0.7416], ["Se", "1a", 0.8715, 0, 0.2362], ["Se", "1b", 0.8398, 0.5, 0.5332], ["S", "1b", 0.3674, 0.5, 0.0335]], "relaxed_in": "r²SCAN+rVV10", "starting_structure": "a calculated one from the Open Quantum Materials Database", "slab": {"atoms": 40, "thickness_A": 21.2, "surface_cell": {"a": 4.08, "b": 12.29, "gamma": 90.0}}}, "ground_state": {"method": "r²SCAN+rVV10", "program": "dft", "energy_above_hull_meV_per_atom": 3, "magnetic_order": "none"}, "notes_on_the_results": {"notes": ["Relaxing forms new Sn–S bonds of 2.66 Å.", "The cut breaks 4.0 Sn–Se (2.75 to 2.76 Å) bonds per nm², besides 12.0 Sn–Se (3.40 to 3.43 Å) and 4.0 Sn–Sn (3.51 Å) contacts, for the two new faces together.", "Another cut of this face gives 0.43 J/m², as the mean of its two sides.", "The remaining notes are on the crystal's structure and ground state.", "At its size, the gap in r²SCAN+rVV10 is typically 20 to 40% too narrow, by our tests, and can be under half the real one."]}, "run_times": {"this_property": ["The learned potential PET-OMat, first guess at the structure, which DFT may not use (8 atoms): 15 s on 4 vCPUs (AMD EPYC).", "The learned potential PET-OMat, screening and relaxations of candidate slabs, 4 runs (at most 128 atoms): from 55 s (1 face) to 2.2 min (12 faces) on 16 vCPUs (AMD EPYC), summing to 5.0 min.", "r²SCAN+rVV10 single point, 18 runs: from 12 s (16 atoms, 49 k-points, cell with vacuum) to 1.8 min (40 atoms, 70 k-points, cell with vacuum) on 16 vCPUs (AMD EPYC), summing to 11 min.", "r²SCAN+rVV10 single point, 8 runs: from 15 s (8 atoms, 168 k-points) to 40 s (24 atoms, 8 k-points, cell with vacuum) on 4 vCPUs, summing to 3.7 min.", "r²SCAN+rVV10 relaxation in a fixed cell, 8 runs (12 k-points, cell with vacuum): from 34 s (24 atoms, 7 steps) to 86 s (40 atoms, 8 steps) on 16 vCPUs (AMD EPYC), summing to 7.2 min.", "r²SCAN+rVV10 single point with band energies, 4 runs (40 atoms, bands at 21 k-points, cell with vacuum): from 76 s to 90 s (both of those: 21 k-points) on 16 vCPUs (AMD EPYC), summing to 5.6 min.", "r²SCAN+rVV10 single point with band energies, 2 runs (8 atoms, bands at 1 k-point): 11 s (96 k-points) and 14 s (72 k-points) on 4 vCPUs.", "HSE06 single point with band energies (8 atoms, 72 k-points, bands at 6 k-points): 23 s on 16 vCPUs (AMD EPYC).", "HSE06 single point, 4 runs (24 atoms, 8 k-points, cell with vacuum): 51 to 85 s each on 16 vCPUs (AMD EPYC), summing to 4.9 min.", "Together these used 9.4 vCPU-hours.", "These runs were for 6 cuts of its faces together."]}}